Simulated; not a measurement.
{"formula": "BaH2", "space_group": "Pnma", "property": "the cohesive energy, and the share of it that comes from correlation", "method": {"name": "AFQMC on cohesion, starting from the crystal as relaxed in r²SCAN", "program": "Our DFT code; VASP 6.6.1", "as_run": ["Our DFT code calculated the energy by auxiliary-field quantum Monte Carlo (AFQMC) for the structure that r²SCAN relaxed, in a supercell of 24 atoms at one k-point, with a basis made from PBEsol's orbitals. VASP carried it to the infinite crystal by the random-phase approximation (RPA) on Hartree–Fock orbitals."], "by_quantity": ["cohesive energy: AFQMC"], "in_general": "Auxiliary-field quantum Monte Carlo (AFQMC), without a constraint, in a supercell of up to 168 electrons, carried to the infinite crystal by Hartree–Fock and the random-phase approximation (RPA). It leaves out vibrations and spin–orbit coupling. Our DFT code does the random walk, with harder atomic datasets than a ground state's, at their own cutoff. VASP gives Hartree–Fock and the RPA. Our own scripts choose the supercells, extrapolate in the basis and the k-mesh, and add the parts.", "caveats": ["The error is judged from tests against measurements, the walk's noise and the supercell's shape."]}, "notes": ["Our DFT code calculated the energy by auxiliary-field quantum Monte Carlo (AFQMC) for the structure that r²SCAN relaxed, in a supercell of 24 atoms at one k-point, with a basis made from PBEsol's orbitals. VASP carried it to the infinite crystal by the random-phase approximation (RPA) on Hartree–Fock orbitals."], "caution": "Some of these results are doubtful; see the notes after them.", "values": {"cohesive_energy_by_AFQMC_in_eV_per_atom": 2.78, "correction_by_AFQMC_to_the_cohesive_energy_in_eV_per_atom": -0.09, "share_of_the_cohesive_energy_that_comes_from_correlation_in_%": 25}, "structure": {"cell": {"a": 6.806, "b": 4.147, "c": 7.867}, "sites": [["Ba", "4c", 0.2394, 0.25, 0.1136], ["H", "4c", 0.3545, 0.25, 0.4292], ["H", "4c", 0.4712, 0.25, 0.8197]], "relaxed_in": "r²SCAN", "starting_structure": "a measured one from the Crystallography Open Database"}, "notes_on_the_results": {"notes": ["Cohesive energy by AFQMC: 2.78 ± 0.07 eV per atom, from free atoms that are calculated in the same way, without zero-point motion.", "r²SCAN itself gives 2.87 eV per atom, so the correction by AFQMC is −0.09 ± 0.07.", "That correction is under twice its error, so it doesn't quite settle whether the two methods disagree.", "On the same structure, Hartree–Fock gives 2.09 eV per atom, and with the RPA's correlation on its orbitals it gives 2.68. The walk adds 0.10 to that, since at a complete basis the RPA overstates the free atoms' correlation more than the crystal's. So correlation gives 25 ± 2% of the cohesive energy.", "The error is judged from tests against measurements, the walk's noise and the supercell's shape. Much of it cancels between two forms of one formula, whose corrections have differed by about 0.02 eV per atom in our runs. The walk had 260 orbitals, and was carried to a complete basis by walking with more for each electron in a cell of 12 atoms. The last part of that way is by a rule that we fitted on smaller crystals and free atoms. It adds 0.25 eV per atom to the walk's correction of the crystal's energy by the RPA, which the free atoms' calculated part largely cancels."], "on_the_method": {"uncertainty_of_the_calculation": {"cohesive energy": "0.07 eV per atom"}}}, "run_times": {"this_calculation": ["Our DFT code, PBEsol ground state (12 atoms, 12 k-points): 4 s on 4 vCPUs (Intel Xeon).", "Our DFT code, free-projection AFQMC energy with its PBEsol orbitals, 2 runs (1 k-point): 6.8 min (12 atoms, 40 correlated electrons, 240 orbitals, statistical error of 0.4 meV per atom) and 39 min (24 atoms, 80 correlated electrons, 260 orbitals, statistical error of 0.3 meV per atom) on 32 vCPUs.", "Our DFT code, free-projection AFQMC energy with its PBEsol orbitals (12 atoms, 1 k-point, 40 correlated electrons, 130 orbitals, statistical error of 0.4 meV per atom): 2.9 min on 16 vCPUs (AMD EPYC)."]}}